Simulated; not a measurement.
{"formula": "MgHfZr2", "space_group": "P4/mmm", "property": "relaxed structure and formation energy", "method": {"name": "r²SCAN", "program": "dft", "known_error": "On alloys and other crystals with few anions or none in our tests, it missed measured formation enthalpies by 0.05 eV per atom and volumes by 1.5% on average. Its competing phases and elements may have used any of our builds. Put on one zero, their energies agreed within 0.13 meV per atom in nine of ten, but about one magnetic run in fifty ended in another state."}, "notes": ["A learned potential took the relaxation's first steps, and DFT finished it. No distortion of lower symmetry was looked for, except any that an order of spins or orbitals brings, so the crystal may be unstable against one.", "The values with spin–orbit coupling rest on a further run, with no atom moved. All the others leave it out.", "The hull is built from a list of measured and predicted phases of these elements, in the same method. Most of those were relaxed by a learned potential and then loosely by DFT, which in a few left the potential's cell as it was.", "In our tests the cohesive energies of 22 transition metals missed by 0.4 eV per atom on average, and a compound carries its elements' errors in proportion.", "The states at the Fermi level are averaged over about 0.1 eV.", "The formation energy is relative to hcp Mg, hcp Hf and ω-Zr (lower in r²SCAN than its usual form).", "Our list of phases has no other structure of this formula, so none was compared."], "values": {"formation_energy_eV_per_atom": 0.0, "energy_above_hull_meV_per_atom": 26, "cohesive_energy_eV_per_atom": 4.86, "band_gap_eV": 0.0, "states_at_fermi_level_per_eV_per_atom": 0.96, "unenhanced_sommerfeld_coefficient_mJ_per_K2_per_mol_of_atoms": 2.27, "density_g_per_cm3": 6.97, "volume_Å3_per_atom": 22.95, "magnetic_order": "none", "formation_energy_with_spin_orbit_eV_per_atom": -0.003, "band_gap_with_spin_orbit_eV": 0.0, "states_at_fermi_level_with_spin_orbit_per_eV_per_atom": 0.94, "dimensions_of_bonding": 3, "is_polar": false, "nearest_neighbours_Å": {"Hf–Zr": 3.14, "Mg–Mg": 3.14}, "neighbours": {"Mg": "4 Mg at 3.14 Å and 8 Zr at 3.29 Å [cuboctahedron]", "Hf": "8 Zr at 3.14 Å and 4 Hf at 3.14 Å [cuboctahedron]", "Zr": "4 Hf at 3.14 Å, 4 Zr at 3.14 Å and 4 Mg at 3.29 Å [cuboctahedron]"}, "lowest_mixture_of_other_formulas": [{"formula": "Mg2HfZr2", "space_group": "I4/mmm", "share_of_atoms": 0.625, "formation_energy_eV_per_atom": -0.023, "structure_is_from": "Alexandria"}, {"formula": "HfZr2", "space_group": "P6/mmm", "share_of_atoms": 0.375, "formation_energy_eV_per_atom": -0.03, "structure_is_from": "OQMD"}], "energy_above_that_mixture_meV_per_atom": 26}, "structure": {"cell": {"a": 3.142, "c": 9.296}, "sites": [["Mg", "1a", 0, 0, 0], ["Hf", "1b", 0, 0, 0.5], ["Zr", "2h", 0.5, 0.5, 0.2617]], "relaxed_in": "r²SCAN", "before_relaxation": {"source": "a calculated one from the Alexandria database", "space_group": "P4/mmm", "cell": {"a": 3.146, "c": 9.271}, "sites": [["Mg", "1a", 0, 0, 0], ["Hf", "1b", 0, 0, 0.5], ["Zr", "2h", 0.5, 0.5, 0.2616]]}}, "notes_on_the_results": {"notes": ["No lower state came from starting with parallel or opposed spins."]}, "run_times": {"relaxation_and_ground_state": ["The learned potential PET-MAD, first guess at the structure, which DFT may not use (4 atoms): 13 s on 4 vCPUs (AMD EPYC).", "r²SCAN single point, 18 runs: from 6 s (4 atoms, 392 k-points, light settings) to 22 s (8 atoms, 200 k-points, spin-polarised, light settings) on 4 vCPUs (AMD EPYC), summing to 3.4 min.", "r²SCAN relaxation (4 atoms, 392 k-points, 5 steps): 13 s on 4 vCPUs (AMD EPYC).", "r²SCAN relaxation (4 atoms, 2,250 k-points, 4 steps): 11 s on 16 vCPUs (AMD EPYC).", "r²SCAN single point with band energies (4 atoms, 486 k-points, bands at 234 k-points): 12 s on 4 vCPUs (AMD EPYC).", "r²SCAN single point with density of states (4 atoms, 1,600 k-points): 15 s on 4 vCPUs (AMD EPYC).", "r²SCAN+SOC single point with density of states (4 atoms, 1,600 k-points): 19 s on 16 vCPUs (AMD EPYC).", "Together these used 25 vCPU-minutes."]}}